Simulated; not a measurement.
{"formula": "K2SrCr2O8", "space_group": "R-3m", "property": "band gap under pressure", "method": {"name": "r²SCAN, from cells of slightly less and more volume with the shape and atoms relaxed, at 0 K", "program": "dft", "known_error": "In our tests of r²SCAN on nine mostly stiff crystals without moments, the gap's dE/d ln V was on average 1.0 eV from the measured one and its dE/dP 7 meV per GPa, though a soft crystal's error per GPa can be many times that."}, "notes": ["The remaining notes are on the crystal's structure and ground state.", "In a chromate or an alkali metal's vanadate, the gap in r²SCAN can be too wide, as four were by 15 to 23% in our tests."], "caution": "Some of these results are doubtful; see the notes after them.", "values": {"gap_slope_with_pressure_meV_per_GPa": -4.7, "gap_slope_with_log_volume_eV": 0.21, "least_direct_gap_slope_with_log_volume_eV": 0.06, "hydrostatic_bulk_modulus_GPa": 45.6}, "structure": {"cell": {"a": 5.641, "c": 21.059}, "sites": [["K", "6c", 0, 0, 0.1986], ["Sr", "3a", 0, 0, 0], ["Cr", "6c", 0, 0, 0.4011], ["O", "6c", 0, 0, 0.3238], ["O", "18h", 0.1591, 0.8409, 0.5735]], "relaxed_in": "r²SCAN", "starting_structure": "a calculated one from the Materials Cloud three-dimensional crystals database, as copied in the data set Massive Atomic Diversity"}, "ground_state": {"method": "r²SCAN", "program": "dft", "energy_above_hull_meV_per_atom": 0, "band_gap_eV": 3.14, "magnetic_order": "none"}, "notes_on_the_results": {"notes": ["With 2% less and more volume (steps of 0.02 in ln V), and the shape and atoms relaxed, the pressure changes by +0.96 and −0.86 GPa, which is a bulk modulus of 45.6 GPa. Each 1% of volume changes a by 0.37% and c by 0.26%.", "The r²SCAN gap changes by −4 meV when squeezed and by +4 meV when stretched, so dE/d ln V is 0.21 eV and dE/dP is −4.7 meV per GPa.", "The least direct gap changes by −1 meV when squeezed and by +1 meV when stretched, so its dE/d ln V is 0.06 eV and its dE/dP is −1.4 meV per GPa.", "A slope of under 1 eV in the volume is within the method's error, so even its sign is unsure."]}, "run_times": {"this_property": ["r²SCAN relaxation in a fixed cell, 5 runs (13 atoms, 196 k-points): from 6 s (1 step) to 14 s (5 steps) on 16 vCPUs (AMD EPYC), summing to 46 s.", "r²SCAN single point with band energies, 3 runs (13 atoms, 4×4×4 k-mesh, bands at 27 k-points): 8 to 11 s each on 4 vCPUs (AMD EPYC), summing to 27 s.", "Together these used 14 vCPU-minutes."]}}